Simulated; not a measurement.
{"formula": "Sr5Ti2N6", "space_group": "C2/c", "property": "point defect", "of": {"defect": "Ti vacancy"}, "method": {"name": "r²SCAN supercell at one k-point, searched from several starting structures in PBEsol, corrected for its size, and set against HSE06's band edges", "program": "VASP 6.6.1, with our DFT code for the band edges and the permittivity, and pydefect 0.10.1 for the correction", "known_error": "This sort of defect wasn't checked systematically, but donors' levels deeper than 0.1 eV were 0.4 eV from measured ones on average, and anion vacancies' 0.6 eV, and localised holes were up to 0.8 eV too deep; formation energies were 0.5 eV off for Schottky and Frenkel pairs, nearly all in halides, and a like calculation of neutral oxygen vacancies was 0.8 eV off."}, "notes": ["Charges from +4 to −4 were calculated, in a supercell of 78 atoms whose images lie 10.6 Å apart. There, at one mean-value k-point, away from Γ, VASP relaxed 65 defect structures with PBEsol, and then, with r²SCAN, the best at each charge that the defect held. A relaxation stops, often at its first step in the second functional, once it is predicted to gain under 4 meV more in the first or 8 meV in the second, and that gain is counted. One that runs out of steps may have up to 50 meV left. The size correction (after Kumagai and Oba) uses a static permittivity of 15.0 to 19.2 by axis.", "N₂ is taken as no richer than at 1000 K and 1 bar, and all else is at 0 K.", "The remaining notes are on the crystal's structure and ground state.", "The gap in r²SCAN is typically 20 to 30% too narrow, by our tests."], "caution": "Some of these results are doubtful; see the notes after them.", "values": {"host_band_gap_eV": 2.59, "stable_charges": [2, -1, -2, -4], "further_charges_may_be_stable": true, "transition_levels": [{"charges": "+2/-1", "above_valence_band_eV": 1.55, "below_conduction_band_eV": 1.04}, {"charges": "-1/-2", "above_valence_band_eV": 2.25, "below_conduction_band_eV": 0.34}, {"charges": "-2/-4", "above_valence_band_eV": 2.4, "below_conduction_band_eV": 0.19}], "formation_energy_with_fermi_level_at_valence_band_top_eV": {"+4": 0.42, "+3": 0.82, "+2": 0.21, "+1": 1.77, "0": 3.33, "-1": 4.85, "-2": 7.11, "-4": 11.9}, "formation_energy_with_fermi_level_in_mid_gap_eV": 2.8, "growth_for_these_energies": {"favours_the_defect": "most", "chemical_potentials_from_elements_at_0_K_eV": {"Ti": -3.77}, "in_equilibrium_with": ["the phases into which the crystal would decompose, in its place", "N₂ gas at 1000 K and 1 bar", "solid Sr₄TiN₄ from the Materials Project", "solid SrTiN₂ from the Materials Project"]}, "opposite_growth": {"chemical_potentials_from_elements_at_0_K_eV": {"Ti": -3.04}, "in_equilibrium_with": ["the phases into which the crystal would decompose, in its place", "solid Sr₄TiN₄ from the Materials Project", "solid SrTiN₂ from the Materials Project", "solid Sr₂N from the Materials Project"], "adds_to_formation_energy_eV": 0.74}, "unpaired_electrons": {"+2": 0, "-1": 1, "-2": 0, "-4": 0}, "capture_of_a_carrier": {"charge_before": -1, "captures": "hole", "zero_phonon_line_eV": 1.53, "relaxation_energy_eV": 0.66, "mean_phonon_energy_meV": 66, "huang_rhys_factor": null, "classical_barrier_to_nonradiative_capture_eV": 0.29, "emission_peak_if_radiative_eV": 0.87, "emission_width_at_300_K_eV": 0.53}}, "structure": {"cell": {"a": 10.581, "b": 6.826, "c": 13.593, "beta": 101.83}, "sites": [["Sr", "4e", 0, 0.1426, 0.25], ["Sr", "8f", 0.0402, 0.2371, 0.0012], ["Sr", "8f", 0.1559, 0.3812, 0.7213], ["Ti", "8f", 0.224, 0.3905, 0.4285], ["N", "8f", 0.0555, 0.4847, 0.3761], ["N", "8f", 0.1479, 0.0261, 0.6444], ["N", "8f", 0.2121, 0.1044, 0.4266]], "relaxed_in": "r²SCAN", "starting_structure": "a calculated one from the Materials Project"}, "ground_state": {"method": "r²SCAN", "program": "our DFT code", "energy_above_hull_meV_per_atom": 35, "magnetic_order": "none"}, "notes_on_the_results": {"notes": ["Aligned by the mean electrostatic potential, HSE06's valence-band top lies 0.44 eV below r²SCAN's, and its conduction-band bottom 0.11 eV above r²SCAN's, whose gap is 2.04 eV with the supercell's settings. Unless it is said below, a deep level stays put while those edges move, so its depth changes by that edge's shift.", "The level (+2/−1) takes more than one electron at once, but there the charge +1 lies 0.01 eV higher and 0 lies 0.02 eV higher, so near that a negative U isn't shown. The level (−2/−4) takes more than one electron at once (negative U), and there the charge −3 lies 0.33 eV higher with its hole self-trapped (and its self-interaction taken out).", "At a charge of −4, its 4 nearest N (at first 1.89 to 1.96 Å away) move by 0.3 to 0.8 Å outwards. At a charge of −2, one N atom nearby moves 1.9 Å, into the empty site, and then has 1 N at 1.39 Å, while one other N atom moves 1.1 Å away from the site. At a charge of −1, with one unpaired electron and 77% of the atoms' spin on two N, one N atom nearby moves 2.0 Å, into the empty site, and then has 1 N at 1.32 Å, while one other N atom moves 1.0 Å away from the site. At a charge of +2, one N atom nearby moves 1.9 Å, into the empty site, and then has 2 N at 1.33 Å, while 2 other N atoms move 1.0 to 1.1 Å.", "At a charge of 0 it or the atoms near it can rearrange, but the best such structure that was found misses being stable by 0.02 eV where it comes nearest: one N atom nearby moves 1.7 Å, and then has 1 N at 1.28 Å, while one other N atom moves 0.9 Å away from the site.", "These energies put the crystal 20 meV per atom above its competing phases of other formulas, which is within the functional's error, so it is taken as level with them, which narrows the chemical potentials' range or fixes them.", "The energy for the charge of −3 is that of a trapped hole, with its self-interaction taken out.", "At a charge of −1 the defect can capture a hole from the valence-band top, which frees 1.53 eV. The atoms then move, by 6.1 amu^½ Å in mass-weighted distance, and give 0.66 eV to phonons, so the emission peaks at 0.87 eV. Of that relaxation, 0.21 eV is the correction for the cell's size, mostly for the ions' polarisation beyond it. The motion and its forces are only those within the cell. By the forces that set off that motion, the phonons' mean energy is 66 meV, and so the Huang–Rhys factor is 9.9. That makes the band 0.49 eV wide at half its height in the cold, and 0.53 eV at 300 K. The two states' parabolas cross 0.29 eV up, which is the classical barrier to capture without light. Any error in HSE06's gap passes into these energies. This capture is at the level (0/−1), 1.53 eV above the valence-band top and 1.06 eV below the conduction-band bottom. That isn't among the levels above, since the state at a charge of 0 misses being stable by 0.02 eV where it comes nearest. In that state, one N atom nearby moves 1.7 Å, and then has 1 N at 1.28 Å, while one other N atom moves 0.9 Å away from the site. Stiff modes rule the phonons' mean energy, and far softer ones the atoms' motion, so that Huang–Rhys factor can't be trusted. In our tests in GaN, this method's emission peaks were 0.15 to 0.9 eV too low.", "At a charge of −2 or above, the vacancy's holes can bond the anions around it in many ways. So further starting structures brought those anions together, or moved one towards the empty site. The most promising new structures, if any, were also relaxed in r²SCAN, and count where it finds them clearly lower. A still lower one isn't ruled out. That near the conduction-band bottom, and at so high a charge, (−2/−4) may not lie in the gap at all, given the error of the correction for the cell's size.", "With the Fermi level at the valence-band top, the formation energy is 9.84 eV at a charge of −3. By these runs that charge is never stable.", "The size correction reaches 2.2 eV, so the energy at a charge of −4 is less sure. Only the nearest neighbours are listed, so longer bonds may be left out. HSE06 often makes so wide a gap too narrow, by a few tenths of an eV or, in the widest, by over 2 eV, so levels may lie further from one edge or both than is given, and one just inside the true gap may be missed. The edges' error also passes into the formation energies of charged states, and of those with a shallow or localised carrier.", "The charge −2 is stable by only 0.10 eV, which is within this method's error, so it may not be stable at all.", "The remaining notes are on the crystal's structure and ground state.", "The crystal lies 35 meV per atom above another structure of this formula, one built by analogy with a form of Ba₅Ti₂N₆, in space group P-1."]}, "run_times": {"this_property": ["Our DFT code, r²SCAN single point (26 atoms, 24 k-points): 22 s on 4 vCPUs (Intel Xeon).", "Our DFT code, HSE06 single point with band energies (26 atoms, 30 k-points, bands at 1 k-point): 3.3 min on 32 vCPUs (Intel Xeon).", "Our DFT code, r²SCAN single point with band energies (26 atoms, 42 k-points, bands at 4 k-points): 16 s on 16 vCPUs (Intel Xeon).", "Our DFT code, r²SCAN DFPT Γ-point phonons, permittivity and Born charges with their ground state (26 atoms, 32 k-points, further k-points of its own for the field's response): 3.8 min on 16 vCPUs (Intel Xeon).", "pydefect, finite-size charge corrections, 70 runs: 2 to 8 s each on 4 vCPUs, summing to 3.2 min.", "Its runs, timed or not, include those on the perfect crystal, and any on an element, but not those behind its hull of competing phases."]}}